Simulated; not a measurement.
{"property": "adsorption energy", "adsorbate": "C4F6", "adsorbate_name": "hexafluorobutadiene", "adsorbate_formula": "C4F6", "surface": "bare Pd(111)", "series": ["Adsorption of the fluorocarbons on bare Pd(111), changing the carbon frame", "Adsorption of C4F6 on the close-packed faces of bare metals, changing the metal"], "definition": "The energy of the slab with one adsorbate, less those of the relaxed clean slab and the free adsorbate, so that a negative one means binding. It has no zero-point, thermal or spin–orbit term.", "method": "Plane-wave PAW DFT, with a dipole correction and Gaussian smearing of 0.2 eV, extrapolated to none. r²SCAN+rVV10 relaxed the slabs at a cutoff of 570 eV with a shifted 2×2 mesh, and their energies are single points with a shifted 3×3 mesh. rev-vdW-DF2 and vdW-DF2 each relaxed the lowest structure and its references again, with no search of its own (so a looser form may be lower in it) and with the slab scaled to its own lattice, at 510 eV (570 for vdW-DF2). The free adsorbate is in a box, at Γ with 0.01 eV of smearing, relaxed from a conformer that the learned potential OrbMol chose. The DFT code's cutoffs are the middle of a smooth edge, and its single points have its search for lower electronic states. The slab's runs have no spin, though r²SCAN+rVV10 would lower the clean one's free energy at this smearing by 0.43 eV by making it magnetic, which is probably an artefact.", "slab": "The slab was cut from the bulk crystal, with 4 atomic layers. The lowest 2 are held at the bulk's places. Its cell has 64 Pd, and one adsorbate on one side, which is 0.95 per nm².", "search": "The learned potential PET-MAD with D3 and another learned potential proposed poses from 240 starts and 58 further moves. DFT took a few steps in 8 trials, and went on to relax 1. The search was for the whole molecule, and didn't look for its reactions, whose products may lie much lower. Starts were put in contact, so a barrier may lie between the gas and a structure here.", "known_errors": "Against 16 measured energies of NH₃ and small organic molecules on Cu, Ag, Au and Pt, r²SCAN+rVV10 failed our check. It missed them by 0.22 eV on average (31% of their mean), always binding too strongly, and changes between like cases by 0.22 eV (42%). The other methods' errors in the energies were 11% in rev-vdW-DF2, 34% in vdW-DF2 and 55% in RPBE (4 cases). None of those adsorbates had F. Against the RPA on its own structures, on Cu, Ru, Mo and TiN, r²SCAN+rVV10 bound molecules more strongly by 0.42 eV on average (44%, in 38 cases), and atoms and radicals by 0.45 eV (12%, in 17). rev-vdW-DF2 did so by 21% and 13%. In 70 random cases, two searches that were at least as thorough as this one differed by over 0.05 eV in five (by up to 1.2 eV, or about 50%), and in a sixth only one of them found a minimum with the molecule whole. So a lower structure is missed in a few per cent or more. In 25 cases, 1.3 to 2 times the area moved the energy by 0.02 eV on average (1%), and 0.19 at most. On ten metallic faces two more held layers moved CO's and O's energies by 0.06 eV on average (2%), and by 0.13 at most.", "adsorption_energy_eV": {"r²SCAN+rVV10": -2.77, "rev-vdW-DF2": -2.16, "vdW-DF2": -0.98}, "agreement": "The 3 functionals agree on the sign. They span 1.79 eV, or 65% of r²SCAN+rVV10's value.", "log10_of_the_desorption_rate_per_s": {"about": "Only an estimate, which takes the binding energy for the barrier. Its prefactor of 1e16 per second is assumed, and could be off by two or three powers of ten. Each 0.1 eV of error in the energy is about another, and r²SCAN+rVV10 mostly binds too strongly, so the true rate is probably higher, and may lie outside the range. A reaction may come first.", "150 °C": {"r²SCAN+rVV10": -17, "range_over_the_functionals": [-17, 4]}, "300 °C": {"r²SCAN+rVV10": -8, "range_over_the_functionals": [-8, 7]}}, "in_r²SCAN+rVV10": {"geometry": {"about": "A bond here is a distance within 0.4 Å of the sum of two covalent radii, or 0.3 Å with H.", "binding": "4 of its C are each bonded to 1 Pd of the surface.", "bonds_to_the_surface": {"adsorbate C (which had bonds to 1 C and 2 F) to surface Pd": {"ang": [2.0, 2.0], "bond_index_ICOBI": [0.64, 0.64]}, "adsorbate C (which had bonds to 2 C and 1 F) to surface Pd": {"ang": [2.05, 2.06], "bond_index_ICOBI": [0.58, 0.57]}}, "height_of_its_lowest_C_over_the_outermost_Pd_ang": 1.95, "its_most_changed_bonds_free_and_adsorbed_ang": {"C–C": [[1.333, 1.515], [1.333, 1.515], [1.437, 1.501]], "C–F": [[1.308, 1.356], [1.309, 1.357], [1.312, 1.352], [1.312, 1.351]]}, "largest_move_in_the_slab_but_for_H_ang": {"Pd": 0.12}, "shortest_distance_to_its_periodic_images_ang": 5.1}, "parts_of_the_energy_eV": {"straining_the_slab": 0.09, "straining_the_adsorbate": 5.59, "between_its_periodic_images_without_the_slab": 0.0, "joining_the_two_in_those_shapes": -8.45}, "rVV10's_term_within_the_whole_eV": -0.7, "bader_charges_e": {"net_on_the_adsorbate's_atoms": -0.4, "at_its_closest_bonds_before_and_after": {"adsorbate C (which had bonds to 1 C and 2 F)": [1.26, 1.18], "adsorbate C (which had bonds to 2 C and 1 F)": [0.71, 0.56], "surface Pd": [-0.03, 0.09]}}, "dipole_of_the_free_adsorbate_debye": 1.0, "work_function_clean_and_covered_eV": [5.33, 5.8], "d_band_centre_of_the_clean_site_from_the_fermi_level_eV": {"Pd": -1.82}, "structure": {"about": "In Å, from the slab's nearest atom, with z along the outward normal.", "cell_ang": [[11.004, 0.0, 0.0], [-5.502, 9.529, 0.0], [0.0, 0.0, 28.0]], "adsorbate": ["F 1.40 -0.18 2.41", "C 0.33 0.48 1.91", "F -0.73 0.08 2.65", "C 0.59 1.97 1.88", "F 1.55 2.31 2.81", "C -0.63 2.84 1.88", "F -1.59 2.50 2.81", "C -0.37 4.33 1.91", "F -1.45 4.99 2.40", "F 0.68 4.73 2.66"], "nearest_atoms_of_the_slab": ["Pd 0.00 0.00 0.00", "Pd -0.02 4.80 0.00", "Pd -1.39 2.45 0.01", "Pd 1.37 2.37 0.02", "Pd -2.81 4.80 -0.12", "Pd 2.77 0.01 -0.12", "Pd -1.39 7.17 -0.11", "Pd 1.36 -2.37 -0.11", "Pd -2.76 0.03 -0.09", "Pd 2.74 4.78 -0.08", "Pd -1.39 -2.37 -0.10", "Pd 1.37 7.17 -0.10", "Pd -4.14 2.40 -0.09", "Pd 4.12 2.40 -0.08"]}}, "as_the_other_functionals_relaxed_it": {"rev-vdW-DF2": {"lattice_longer_by_percent": 0.6, "bond_from_its_C_to_Pd_ang": 2.02}, "vdW-DF2": {"lattice_longer_by_percent": 5.1, "bond_from_its_C_to_Pd_ang": 2.07}}, "orbital_levels_from_the_vacuum_eV": {"about": "An empty level within 1.2 eV of the vacuum is left out.", "r²SCAN+rVV10": {"free_adsorbate": {"highest_filled": -6.39, "lowest_empty": -1.8}}}, "runs_below": "They are those on the slab with its adsorbate, and any that ran out of memory. The references' had like inputs, and are left out with their warnings. The first steps were stopped after six on purpose, which the DFT code can call a failure.", "run_times": ["relaxations with a learned potential, and not DFT (74 atoms): 32 s on one shared H100.", "search for poses with the learned potential PET-MAD-S 1.6.0 and D3 (74 atoms): 920 s on 16 vCPUs (Intel Xeon).", "r²SCAN+rVV10 first steps from several poses in the DFT code, 2 runs (74 atoms): 826 to 1,767 s each on 8 vCPUs (AMD EPYC, Intel Xeon).", "r²SCAN+rVV10 single point (74 atoms): 1,314 s on 8 vCPUs (Intel Xeon).", "rev-vdW-DF2 relaxation (74 atoms): 182 s on 8 vCPUs (Intel Xeon).", "rev-vdW-DF2 single point (74 atoms): 201 s on 8 vCPUs (Intel Xeon).", "vdW-DF2 relaxation (74 atoms): 157 s on 8 vCPUs (Intel Xeon).", "vdW-DF2 single point (74 atoms): 80 s on 16 vCPUs (Intel Xeon)."]}